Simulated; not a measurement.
{"formula": "SrTaO2N", "space_group": "I4/mcm", "property": "infrared spectrum", "method": {"name": "r²SCAN, from the harmonic vibrations at Γ and the Born charges", "program": "dft", "known_error": "In our tests of r²SCAN on 200 measured infrared and Raman lines of 41 crystals, half of the frequencies were within 1.6% and nine in ten within 7%, soft ones worst, but no intensity was compared with a measurement."}, "notes": ["Only a few kinds of bond are examined in naming a mode's motion, so it may also stretch others.", "The lines are at their harmonic, transverse frequencies, and a negative one is imaginary. Stability away from Γ wasn't calculated. Intensities are areas, averaged over directions and for a mole of the formula as it's written. A relative one has the largest as 100, and is null where symmetry forbids the line. Brackets give the direction of the field that is absorbed. Only the main shares of the kinetic energy are given.", "The values leave out spin–orbit coupling.", "The remaining notes are on the crystal's structure and ground state.", "A real form can lie above another if it is made at high pressure or temperature. DFT can also misrank two forms, as r²SCAN puts rutile above anatase, and hcp Co above bcc.", "The gap in r²SCAN is typically 20 to 30% too narrow, by our tests."], "caution": "Some of these results are doubtful; see the notes after them.", "values": {"infrared_active_lines": 8, "strongest_line_cm-1": null, "as_calculated_for_the_unstable_structure": {"strongest_line_cm-1": null, "its_intensity_km_per_mol": null, "total_intensity_km_per_mol": 13800, "highest_polar_longitudinal_frequency_cm-1": 798, "lines": [{"frequency_cm-1": -256, "symmetry": "A2u (∥ c)", "relative_intensity": 100, "raman_active": false, "kinetic_energy": "O 37%, N 35%, Ta 26%", "motion": "stretches Ta–N"}, {"frequency_cm-1": -62, "symmetry": "Eu (⊥ c)", "relative_intensity": 70, "raman_active": false, "kinetic_energy": "N 52%, O 27%, Ta 21%", "motion": "stretches Ta–O"}, {"frequency_cm-1": 138, "symmetry": "Eg", "relative_intensity": null, "raman_active": true, "kinetic_energy": "Sr 75%"}, {"frequency_cm-1": 141, "symmetry": "Eu (⊥ c)", "relative_intensity": 2, "raman_active": false, "kinetic_energy": "Sr 72%, Ta 23%"}, {"frequency_cm-1": 159, "symmetry": "B2g", "relative_intensity": null, "raman_active": true, "kinetic_energy": "Sr 100%"}, {"frequency_cm-1": 163, "symmetry": "Eg", "relative_intensity": null, "raman_active": true, "kinetic_energy": "O 42%, N 33%, Sr 25%"}, {"frequency_cm-1": 178, "symmetry": "A2u (∥ c)", "relative_intensity": 7, "raman_active": false, "kinetic_energy": "Sr 70%, Ta 16%"}, {"frequency_cm-1": 221, "symmetry": "Eu (⊥ c)", "relative_intensity": 0, "raman_active": false, "kinetic_energy": "Ta 44%, O 35%, N 21%"}, {"frequency_cm-1": 229, "symmetry": "A1g", "relative_intensity": null, "raman_active": true, "kinetic_energy": "O 100%"}, {"frequency_cm-1": 248, "symmetry": "A1u", "relative_intensity": null, "raman_active": false, "kinetic_energy": "Ta 100%"}, {"frequency_cm-1": 266, "symmetry": "Eu (⊥ c)", "relative_intensity": 5, "raman_active": false, "kinetic_energy": "Ta 54%, O 42%"}, {"frequency_cm-1": 327, "symmetry": "B1u", "relative_intensity": null, "raman_active": false, "kinetic_energy": "O 100%"}, {"frequency_cm-1": 425, "symmetry": "B2g", "relative_intensity": null, "raman_active": true, "kinetic_energy": "O 100%"}, {"frequency_cm-1": 481, "symmetry": "Eg", "relative_intensity": null, "raman_active": true, "kinetic_energy": "N 54%, O 46%"}, {"frequency_cm-1": 549, "symmetry": "A2u (∥ c)", "relative_intensity": 22, "raman_active": false, "kinetic_energy": "N 56%, O 43%", "motion": "stretches Ta–N"}, {"frequency_cm-1": 561, "symmetry": "A2g", "relative_intensity": null, "raman_active": false, "kinetic_energy": "O 54%, N 46%", "motion": "stretches Ta–O and Ta–N"}, {"frequency_cm-1": 562, "symmetry": "Eu (⊥ c)", "relative_intensity": 21, "raman_active": false, "kinetic_energy": "O 82%, N 18%", "motion": "stretches Ta–O"}, {"frequency_cm-1": 581, "symmetry": "B1g", "relative_intensity": null, "raman_active": true, "kinetic_energy": "O 100%", "motion": "stretches Ta–O"}, {"frequency_cm-1": 916, "symmetry": "A2g", "relative_intensity": null, "raman_active": false, "kinetic_energy": "N 54%, O 46%", "motion": "stretches Ta–N and Ta–O"}]}}, "structure": {"cell": {"a": 5.621, "c": 8.191}, "sites": [["Sr", "4b", 0, 0.5, 0.25], ["Ta", "4c", 0, 0, 0], ["O", "8h", 0.2026, 0.7026, 0], ["N", "4a", 0, 0, 0.25]], "relaxed_in": "r²SCAN", "starting_structure": "a calculated one from the Materials Project"}, "ground_state": {"method": "r²SCAN", "program": "dft", "energy_above_hull_meV_per_atom": 48, "magnetic_order": "none"}, "notes_on_the_results": {"notes": ["By symmetry, the optical modes are A1g + B1g + 2B2g + 3Eg, seen in Raman spectra alone; 3A2u + 5Eu, seen in infrared spectra alone; and A1u + 2A2g + B1u, seen in neither.", "The mode at 256i cm⁻¹ would give the strongest line if its frequency were real. No line or strength counts as a value, since the structure is unstable.", "The Born charges, as means over directions and each element's atoms, are 2.43 for Sr, 9.15 for Ta, −3.38 for O and −4.82 for N. A line's dipole needn't follow from the mean Born charges, since their principal values run from 7.46 to 12.52 for Ta, from −5.68 to −1.77 for O and from −9.32 to −2.57 for N.", "An imaginary frequency means that in r²SCAN the crystal would distort along that vibration. Moving the atoms along the vibration at 256i cm⁻¹ would lower the space group to I4cm.", "The remaining notes are on the crystal's structure and ground state.", "The crystal lies 48 meV per atom above another structure of this formula, one from the Materials Project in space group Pmc2_1."]}, "run_times": {"this_property": ["r²SCAN DFPT Γ-point phonons, permittivity and Born charges with their ground state (10 atoms, 200 k-points, 8×8×8 k-mesh for the density and further k-points of its own for the field's response): 44 s on 16 vCPUs (AMD EPYC)."]}}